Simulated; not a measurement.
{"formula": "GeV4S8", "space_group": "I-4m2", "property": "surface energy and band edges", "of": {"face": "(1 1 0)", "termination": "2 S, with 2 S at 0.09 Å and 2 V at 0.24 Å beneath it as cut"}, "method": {"name": "r²SCAN on a slab, with HSE06 for the band edges that are marked so", "program": "dft", "known_error": "Magnets with a gap are untested, and on ten faces of other crystals ionisation energies were on average 0.8 eV too low in r²SCAN and 0.4 eV off in HSE06, and up to 1.7 and 1.1 too low."}, "notes": ["The slab was started in the crystal's magnetic order, and no other was tried at the face.", "The moments are sizes, for each element's outermost atoms, however deep those lie. Each is within a sphere whose radius is about 0.4 of its atom's shortest bond, so a change in that bond at the face changes the value by that alone.", "The cut breaks 8.4 V–S (2.55 Å) bonds per nm², for the two new faces together.", "The slab's atoms weren't shaken in DFT, so any distortion that orders the orbitals at the face may have been missed. In our tests with a U on six faces whose ions have a choice of orbitals, shaking lowered two surface energies, by 12 and 23%.", "The slab is bare and stoichiometric. A learned potential (PET-OMat) chose its cut and starting positions, from which r²SCAN relaxed it, with its middle held. A reconstruction may have been missed.", "The remaining notes are on the crystal's structure and ground state.", "r²SCAN can choose the wrong magnetic order, or give one to a crystal that really has none."], "caution": "The crystal's structure or ground state is in some doubt; see the notes after the results.", "values": {"surface_energy_J_per_m2": 0.39, "ionisation_energy_eV": 5.29, "electron_affinity_eV": 5.15, "ionisation_energy_hse06_eV": 5.94, "electron_affinity_hse06_eV": 4.9, "gap_at_face_eV": 0.14, "tensile_surface_stress_averaged_over_directions_N_per_m": 1.2, "outer_atoms_move_out_from_slab_middle_A": {"S": 0.01}, "moment_within_spheres_of_topmost_atoms_μB": {"V": 1.31}, "their_moment_within_spheres_in_the_crystal_μB": {"V": 1.38}}, "structure": {"cell": {"a": 6.941, "c": 9.751}, "sites": [["Ge", "2a", 0, 0, 0], ["V", "8i", 0.2163, 0, 0.3938], ["S", "8i", 0.252, 0, 0.6262], ["S", "8i", 0.2683, 0, 0.1338]], "relaxed_in": "r²SCAN", "starting_structure": "a calculated one from the Materials Project", "slab": {"atoms": 78, "thickness_A": 29.6, "surface_cell": {"a": 6.89, "b": 6.89, "gamma": 90.0}}}, "ground_state": {"method": "r²SCAN", "program": "dft", "energy_above_hull_meV_per_atom": 4, "magnetic_order": "antiferromagnetic"}, "notes_on_the_results": {"notes": ["The remaining notes are on the crystal's structure and ground state.", "The crystal's structure is within 0.1 Å of space group F-43m.", "The crystal's relaxation began in space group Imm2 with 13 atoms in the primitive cell, and ended within 0.03 Å of the higher symmetry of space group I-4m2.", "In its magnetic order, a distortion strains the crystal by up to 0.7% and shifts atoms by up to 0.03 Å, which is averaged out in the structure that is given.", "Calculated moments can open a gap as narrow as this crystal's in one that is really a metal, as r²SCAN's do in TaSe₂, though a real gap may also be wider."]}, "run_times": {"this_property": ["The learned potential PET-OMat, first guess at the structure, which DFT may not use (26 atoms): 14 s on 4 vCPUs (Intel Xeon).", "The learned potential PET-OMat, screening and relaxations of candidate slabs, 4 runs: from 96 s (at most 96 atoms, 1 face) to 5.4 min (at most 200 atoms, 6 faces) on 16 vCPUs, summing to 11 min.", "r²SCAN relaxation in a fixed cell, 5 runs (spin-polarised, cell with vacuum): from 2.1 min (52 atoms, 16 k-points, 7 steps) to 4.5 min (130 atoms, 9 k-points, 5 steps) on 16 vCPUs (Intel Xeon), summing to 16 min.", "r²SCAN single point, 10 runs (spin-polarised): from 24 s (26 atoms, 100 k-points) to 3.5 min (130 atoms, 9 k-points, cell with vacuum) on 16 vCPUs (Intel Xeon), summing to 16 min.", "r²SCAN single point with band energies, 4 runs (spin-polarised): from 7 s (26 atoms, 18 k-points, bands at 1 k-point) to 5.6 min (130 atoms, 9 k-points, bands at 14 k-points, cell with vacuum) on 16 vCPUs (Intel Xeon), summing to 11 min.", "HSE06 single point with band energies (26 atoms, 18 k-points, bands at 5 k-points, spin-polarised): 2.3 min on 16 vCPUs (AMD EPYC).", "HSE06 single point, 2 runs (spin-polarised, cell with vacuum): 8.3 min (78 atoms, 4 k-points) and 12 min (52 atoms, 9 k-points) on 16 vCPUs (Intel Xeon).", "Together these used 21 vCPU-hours.", "These runs were for 3 cuts of its faces together."]}}